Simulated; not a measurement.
{"formula": "KNbF6", "space_group": "P4_2/mcm", "property": "Seebeck coefficient against doping and temperature", "of": {"carriers": "holes"}, "method": {"name": "Boltzmann equation at a constant relaxation time, on HSE06's bands with spin–orbit coupling, as our own script fitted them to its levels and r²SCAN's", "program": "The DFT code and BoltzTraP2 26.3.1", "known_error": "In our only tests with gaps over 1 eV in r²SCAN, on three oxides and TiCoSb, whose gaps reach 2.2 eV, it fell short of all 14 measured coefficients, typically by a third. Our checks add no k-points between the lines that a note describes, so a value can occasionally be off by several times what they show, above all where many bands cross near an edge, as in a supercell."}, "notes": ["Each mass is that of one parabolic band with as many holes and the same conductivity or Seebeck coefficient.", "The values without an axis are for grains of all orientations side by side.", "While one sign of carrier conducts, the coefficient depends on how the relaxation time changes with energy, and not on its length. The second set of values has scattering in proportion to the density of states, which in doped crystals missed measurements by more, nearly always falling short, and sometimes had the wrong sign.", "Doping only moves the Fermi level in the static crystal's bands, which is crude at 10²¹ per cm³. Phonon drag and polarons are left out, and whether the crystal can be so doped or so heated isn't calculated.", "The remaining notes are on the crystal's structure and ground state.", "The gap of a halide in r²SCAN is typically 25 to 35% too narrow, by our tests."], "caution": "Some of these results are doubtful; see the notes after them.", "values": {"net_doping_per_cm3": [1e+18, 1e+19, 1e+20, 1e+21], "seebeck_coefficient_microvolt_per_K": {"300 K": [784, 585, 389, 204], "600 K": [878, 679, 481, 285], "900 K": [932, 734, 535, 338]}, "seebeck_coefficient_with_scattering_by_density_of_states_microvolt_per_K": {"300 K": [696, 498, 300, 112], "600 K": [823, 624, 427, 236], "900 K": [942, 744, 546, 356]}, "seebeck_coefficient_by_axis_microvolt_per_K": {"a": {"300 K": [755, 557, 360, 174], "600 K": [850, 652, 453, 258], "900 K": [891, 692, 494, 296]}, "c": {"300 K": [null, null, null, null], "600 K": [null, null, null, null], "900 K": [null, null, null, null]}}, "conductivity_over_relaxation_time_1e18_per_ohm_m_s": {"300 K": [0.0023, 0.023, 0.23, 2.0], "600 K": [0.0012, 0.012, 0.12, 1.1], "900 K": [0.00088, 0.0088, 0.088, 0.85]}, "conductivity_over_relaxation_time_by_axis_1e18_per_ohm_m_s": {"a": {"300 K": [0.0018, 0.018, 0.18, 1.4], "600 K": [0.00076, 0.0076, 0.075, 0.7], "900 K": [0.00048, 0.0048, 0.048, 0.46]}, "c": {"300 K": [null, null, null, null], "600 K": [null, null, null, null], "900 K": [null, null, null, null]}}, "fermi_level_below_the_valence_band_top_eV": {"300 K": [-0.17, -0.11, -0.05, 0.01], "600 K": [-0.42, -0.31, -0.19, -0.06], "900 K": [-0.69, -0.51, -0.33, -0.15]}, "conductivity_mass_in_electron_masses": {"300 K": [12, 12, 12, 14], "600 K": [24, 24, 24, 25], "900 K": [32, 32, 32, 33]}, "seebeck_mass_in_electron_masses": {"300 K": [9.5, 9.5, 9.5, 9.9], "600 K": [9.8, 9.8, 9.8, 9.8], "900 K": [9.9, 9.9, 9.9, 9.9]}, "highest_power_factor_over_relaxation_time_1e10_W_per_m_K2_s": {"300 K": 8.2, "600 K": 9.1, "900 K": 9.8}, "doping_at_that_power_factor_per_cm3": {"300 K": 1e+21, "600 K": 1e+21, "900 K": 1e+21}, "seebeck_coefficient_at_that_power_factor_microvolt_per_K": {"300 K": 204, "600 K": 285, "900 K": 338}, "gap_of_these_bands_eV": 7.57}, "structure": {"cell": {"a": 5.262, "c": 9.673}, "sites": [["K", "2b", 0, 0, 0.25], ["Nb", "2c", 0.5, 0.5, 0], ["F", "4i", 0.2429, 0.2429, 0], ["F", "8o", 0.3181, 0.3181, 0.362]], "relaxed_in": "r²SCAN", "starting_structure": "a calculated one from the Materials Project"}, "ground_state": {"method": "r²SCAN", "program": "dft", "energy_above_hull_meV_per_atom": 0, "magnetic_order": "none"}, "notes_on_the_results": {"notes": ["The holes are so heavy that they may hop rather than move in bands, which the calculation assumes.", "The bands are r²SCAN's, corrected by a fit to HSE06's own levels at 28 k-points. Near the edges the fit misses a point that is left out of it by about 1 meV, on average.", "The bands have a gap of 7.57 eV, against a gap of 6.09 eV in r²SCAN with spin–orbit coupling.", "Within 0.3 eV of their top, the valence bands have maxima at Γ (one valley), at X (2 valleys, 0.05 eV lower), at Z (one valley, 0.07 eV lower), at a point near k = (0.31, 0.03, 0) (one valley, 0.07 eV lower) and further off at other points. Here k is in the reciprocal axes of the conventional cell. Valleys with a barrier of under 15 meV between them count as one. Where two bands cross, the interpolation can make the crossing look like a valley.", "The sums count the calculated bands' states within 1.2 eV of the band edges, with BoltzTraP2's limit on the Fermi function's argument (fd._FD_XMAX) set to 60. For the second set, our script finds the mean squared velocity at each energy in bins of 0.005 meV, on up to eight randomly shifted k-meshes.", "BoltzTraP2 interpolated the bands from 84 k-points that symmetry leaves distinct, and misses further points near the edges by about 1 meV. The crystal's lattice planes lie up to 9.7 Å apart, so each k-point near a band edge was put on a line of 12 across the zone, at right angles to those planes. As a check, the sums were repeated with lines of half as many, and with a Fourier series that is smoother from one line to the next, each time with other random shifts. That changes the given tables of Seebeck coefficients and conductivities by 5% or less, with a coefficient's size taken as at least 86 μV/K and at most 500. Any that it changes by over 5%, or doesn't give, is null, as is an axis's coefficient wherever its conductivity is. So is any mass or power factor that rests on one, or itself changes by over 10%, or whose best doping isn't settled.", "The highest power factor is sought among the dopings of 10¹⁷ to 10²¹ per cm³ that give the coefficient the carriers' own sign, and leave the Fermi level within 0.5 eV of the gap. At 300, 600 and 900 K it is still rising at one of those limits.", "The remaining notes are on the crystal's structure and ground state.", "The crystal's relaxation began in space group P-4c2 with 16 atoms in the primitive cell, and ended within 0.03 Å of the higher symmetry of space group P4_2/mcm."]}, "run_times": {"this_property": ["r²SCAN+SOC single point with band energies, 4 runs (16 atoms, 36 k-points): from 9 s (bands at 4 k-points) to 16 s (bands at 40 k-points) on 16 vCPUs (AMD EPYC), summing to 46 s.", "Gaussian-process model of a hybrid's correction to the bands, 3 runs: 1 to 2 s each on 4 vCPUs (Intel Xeon), summing to 5 s.", "HSE06+SOC single point with band energies, 2 runs (16 atoms, 18 k-points, light settings): 43 s (bands at 4 k-points) and 1.9 min (bands at 18 k-points) on 16 vCPUs (AMD EPYC).", "r²SCAN+SOC single point with band energies (16 atoms, 36 k-points, bands at 66 k-points): 38 s on 16 vCPUs (Intel Xeon).", "BoltzTraP2, band interpolation and Boltzmann transport, 3 runs (16 atoms, 28 bands): from 38 s (84 irreducible k-points) to 61 s (48 irreducible k-points) on 4 vCPUs (AMD EPYC), summing to 2.6 min.", "BoltzTraP2, band interpolation and search for valleys (16 atoms, 28 bands, 24 irreducible k-points): 3 s on 4 vCPUs (AMD EPYC).", "Together these used 75 vCPU-minutes."]}}